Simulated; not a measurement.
{"series": "on several surfaces: GaEt₃ binds at X–H and loses Et as C₂H₆", "what_changes": "the surface", "about": "These values are gathered from the members' own records, and the series may have further members that aren't given here. A pair of members is compared in the methods that have both. The methods disagree on it if two put it in opposite orders, each by more than any stated margin, and it's otherwise too close to tell if one is within that margin. Signs are counted likewise. A percentage is null where the mean size is within the margin. Agreement between methods doesn't show that they're right.", "quantities": [{"quantity": "the barrier from the lowest earlier minimum on the surface to the saddle, in eV", "methods_and_checks": [{"for": ["hydroxylated bixbyite In₂O₃(111), with 3.4 bridging OH per nm²", "hydroxylated monoclinic HfO₂(-111), with 2.3 terminal OH and 2.3 bridging OH per nm²", "hydroxylated rutile SnO₂(110), with 4.7 terminal OH and 4.7 bridging OH per nm²", "hydroxylated wurtzite ZnO(0001), with 5.6 bridging OH per nm²", "hydroxylated α-Al₂O₃(0001), with 15.3 bridging OH per nm²", "hydroxylated β-Ga₂O₃(010), with 5.8 terminal OH and 5.8 bridging OH per nm²"], "about": "Plane-wave PAW DFT on slabs in the DFT code, with no zero-point terms. A learned potential proposed the structures, r²SCAN+rVV10 converged them, and any other method is a single point on those. This sort of step missed our check against measurements. Against 4 measured apparent activation energies, of silanes with silica's OH and of water with Al–CH₃, with zero-point terms added, r²SCAN+rVV10 was off by 0.27 eV on average (31% of their mean size), and too low in 2. On the same structures the error was 0.26 eV (30%) in HSE06-D3(BJ), 0.28 eV (33%) in rev-vdW-DF2, 0.48 eV (56%) in RPBE. Of 5 differences over 0.3 eV between those cases, r²SCAN+rVV10 had the right sign in 3, and was off by 0.45 eV (55%) on average. One reference was measured in supercritical CO₂, and one is our slope through two measured rates. No barrier of a metal precursor, or on a nitride, was checked. As a rough test of energies, one molecule's ligand exchanges in r²SCAN+rVV10 released this share of a whole cycle's measured heat, which includes the film's condensation: 72% for Al₂O₃. RPBE has no dispersion term, so can put a state that dispersion binds, as it does a large adsorbed molecule, far too high. The methods' agreement is therefore also counted without it."}, {"for": ["α-cristobalite SiO₂(101) with 4.9 single silanols per nm²", "β-Si₃N₄(0001) with 6.0 NH₂ and 6.0 NH per nm²"], "about": "Plane-wave PAW DFT on slabs in the DFT code, with no zero-point terms. A learned potential proposed the structures, r²SCAN+rVV10 converged them, and any other method is a single point on those. This sort of step missed our check against measurements. Against 4 measured apparent activation energies, of silanes with silica's OH and of water with Al–CH₃, with zero-point terms added, r²SCAN+rVV10 was off by 0.27 eV on average (31% of their mean size), and too low in 2. On the same structures the error was 0.26 eV (30%) in HSE06-D3(BJ), 0.28 eV (33%) in rev-vdW-DF2, 0.48 eV (56%) in RPBE. Of 5 differences over 0.3 eV between those cases, r²SCAN+rVV10 had the right sign in 3, and was off by 0.45 eV (55%) on average. One reference was measured in supercritical CO₂, and one is our slope through two measured rates. No barrier of a metal precursor, or on a nitride, was checked. As a rough test of energies, one molecule's ligand exchanges in r²SCAN+rVV10 released this share of a whole cycle's measured heat, which includes the film's condensation: 72% for Al₂O₃. RPBE has no dispersion term, so can put a state that dispersion binds, as it does a large adsorbed molecule, far too high. The methods' agreement is therefore also counted without it. A value “on a cluster” is a hybrid's on the slab, corrected to the named method on a cluster that is cut from it, and so isn't independent of that hybrid's."}], "members": [{"member": "hydroxylated bixbyite In₂O₃(111), with 3.4 bridging OH per nm²", "r²SCAN+rVV10": 0.95, "HSE06-D3(BJ)": 0.96, "rev-vdW-DF2": 0.8, "RPBE": 0.67}, {"member": "hydroxylated monoclinic HfO₂(-111), with 2.3 terminal OH and 2.3 bridging OH per nm²", "note": "Its own record lists a doubt.", "r²SCAN+rVV10": 0.78, "HSE06-D3(BJ)": 0.81, "rev-vdW-DF2": 0.69, "RPBE": 0.6, "ωB97M-V": 0.93}, {"member": "hydroxylated rutile SnO₂(110), with 4.7 terminal OH and 4.7 bridging OH per nm²", "note": "Its own record lists a doubt.", "r²SCAN+rVV10": 0.43, "HSE06-D3(BJ)": 0.47, "rev-vdW-DF2": 0.5, "RPBE": 0.73}, {"member": "hydroxylated wurtzite ZnO(0001), with 5.6 bridging OH per nm²", "note": "Its own record lists a doubt. Its barrier is out of a deeper well, in which a ligand has passed to the surface. ", "r²SCAN+rVV10": 0.99, "HSE06-D3(BJ)": 1.07, "rev-vdW-DF2": 0.96, "RPBE": 1.05}, {"member": "hydroxylated α-Al₂O₃(0001), with 15.3 bridging OH per nm²", "r²SCAN+rVV10": 1.07, "HSE06-D3(BJ)": 1.12, "rev-vdW-DF2": 1.04, "RPBE": 1.21, "ωB97M-V": 1.22}, {"member": "hydroxylated β-Ga₂O₃(010), with 5.8 terminal OH and 5.8 bridging OH per nm²", "note": "Its own record lists a doubt.", "r²SCAN+rVV10": 0.75, "HSE06-D3(BJ)": 0.78, "rev-vdW-DF2": 0.72, "RPBE": 0.65, "ωB97M-V": 0.88}, {"member": "α-cristobalite SiO₂(101) with 4.9 single silanols per nm²", "r²SCAN+rVV10": 0.73, "CCSD(T) on a cluster": 0.91, "HSE06-D3(BJ)": 0.77, "rev-vdW-DF2": 0.67, "RPBE": 0.66, "ωB97M-V": 0.89}, {"member": "β-Si₃N₄(0001) with 6.0 NH₂ and 6.0 NH per nm²", "r²SCAN+rVV10": 1.37, "CCSD(T) on a cluster": 1.58, "HSE06-D3(BJ)": 1.38, "rev-vdW-DF2": 1.29, "RPBE": 1.36, "ωB97M-V": 1.57}], "agreement": {"margin": 0.03, "all methods but RPBE and CCSD(T) on a cluster": {"on_each_member's_sign": {"agree": 8, "disagree": 0}, "on_each_pair's_order": {"agree": 25, "disagree": 0, "too_close_to_tell": 3}}, "all methods": {"on_each_member's_sign": {"agree": 8, "disagree": 0}, "on_each_pair's_order": {"agree": 19, "disagree": 6, "too_close_to_tell": 3}}, "HSE06-D3(BJ) against r²SCAN+rVV10": {"on_each_member's_sign": {"agree": 8, "disagree": 0}, "on_each_pair's_order": {"agree": 26, "disagree": 0, "too_close_to_tell": 2}, "mean_difference": 0.0362, "mean_absolute_difference_as_percent_of_the_mean_size": 4.1, "mean_absolute_difference_in_changes_between_members_as_percent_of_their_mean_size": 8.0}, "rev-vdW-DF2 against r²SCAN+rVV10": {"on_each_member's_sign": {"agree": 8, "disagree": 0}, "on_each_pair's_order": {"agree": 25, "disagree": 0, "too_close_to_tell": 3}, "mean_difference": -0.05, "mean_absolute_difference_as_percent_of_the_mean_size": 7.6, "mean_absolute_difference_in_changes_between_members_as_percent_of_their_mean_size": 22.0}, "ωB97M-V against r²SCAN+rVV10": {"on_each_member's_sign": {"agree": 5, "disagree": 0}, "on_each_pair's_order": {"agree": 8, "disagree": 0, "too_close_to_tell": 2}, "mean_difference": 0.158, "mean_absolute_difference_as_percent_of_the_mean_size": 16.8, "mean_absolute_difference_in_changes_between_members_as_percent_of_their_mean_size": 9.4}, "RPBE against r²SCAN+rVV10": {"on_each_member's_sign": {"agree": 8, "disagree": 0}, "on_each_pair's_order": {"agree": 19, "disagree": 5, "too_close_to_tell": 4}, "mean_difference": -0.0175, "mean_absolute_difference_as_percent_of_the_mean_size": 16.1, "mean_absolute_difference_in_changes_between_members_as_percent_of_their_mean_size": 67.6}, "CCSD(T) on a cluster against r²SCAN+rVV10": {"on_each_member's_sign": {"agree": 2, "disagree": 0}, "on_each_pair's_order": {"agree": 1, "disagree": 0}, "mean_difference": 0.195, "mean_absolute_difference_as_percent_of_the_mean_size": 18.6, "mean_absolute_difference_in_changes_between_members_as_percent_of_their_mean_size": 4.7}}}, {"quantity": "the largest rise on the whole way from the reactants to the products, any desorption included, in eV", "methods_and_checks": [{"for": ["hydroxylated bixbyite In₂O₃(111), with 3.4 bridging OH per nm²", "hydroxylated monoclinic HfO₂(-111), with 2.3 terminal OH and 2.3 bridging OH per nm²", "hydroxylated rutile SnO₂(110), with 4.7 terminal OH and 4.7 bridging OH per nm²", "hydroxylated wurtzite ZnO(0001), with 5.6 bridging OH per nm²", "hydroxylated α-Al₂O₃(0001), with 15.3 bridging OH per nm²", "hydroxylated β-Ga₂O₃(010), with 5.8 terminal OH and 5.8 bridging OH per nm²"], "about": "Plane-wave PAW DFT on slabs in the DFT code, with no zero-point terms. A learned potential proposed the structures, r²SCAN+rVV10 converged them, and any other method is a single point on those. This sort of step missed our check against measurements. Against 4 measured apparent activation energies, of silanes with silica's OH and of water with Al–CH₃, with zero-point terms added, r²SCAN+rVV10 was off by 0.27 eV on average (31% of their mean size), and too low in 2. On the same structures the error was 0.26 eV (30%) in HSE06-D3(BJ), 0.28 eV (33%) in rev-vdW-DF2, 0.48 eV (56%) in RPBE. Of 5 differences over 0.3 eV between those cases, r²SCAN+rVV10 had the right sign in 3, and was off by 0.45 eV (55%) on average. One reference was measured in supercritical CO₂, and one is our slope through two measured rates. No barrier of a metal precursor, or on a nitride, was checked. As a rough test of energies, one molecule's ligand exchanges in r²SCAN+rVV10 released this share of a whole cycle's measured heat, which includes the film's condensation: 72% for Al₂O₃. RPBE has no dispersion term, so can put a state that dispersion binds, as it does a large adsorbed molecule, far too high. The methods' agreement is therefore also counted without it."}, {"for": ["α-cristobalite SiO₂(101) with 4.9 single silanols per nm²", "β-Si₃N₄(0001) with 6.0 NH₂ and 6.0 NH per nm²"], "about": "Plane-wave PAW DFT on slabs in the DFT code, with no zero-point terms. A learned potential proposed the structures, r²SCAN+rVV10 converged them, and any other method is a single point on those. This sort of step missed our check against measurements. Against 4 measured apparent activation energies, of silanes with silica's OH and of water with Al–CH₃, with zero-point terms added, r²SCAN+rVV10 was off by 0.27 eV on average (31% of their mean size), and too low in 2. On the same structures the error was 0.26 eV (30%) in HSE06-D3(BJ), 0.28 eV (33%) in rev-vdW-DF2, 0.48 eV (56%) in RPBE. Of 5 differences over 0.3 eV between those cases, r²SCAN+rVV10 had the right sign in 3, and was off by 0.45 eV (55%) on average. One reference was measured in supercritical CO₂, and one is our slope through two measured rates. No barrier of a metal precursor, or on a nitride, was checked. As a rough test of energies, one molecule's ligand exchanges in r²SCAN+rVV10 released this share of a whole cycle's measured heat, which includes the film's condensation: 72% for Al₂O₃. RPBE has no dispersion term, so can put a state that dispersion binds, as it does a large adsorbed molecule, far too high. The methods' agreement is therefore also counted without it. A value “on a cluster” is a hybrid's on the slab, corrected to the named method on a cluster that is cut from it, and so isn't independent of that hybrid's."}], "members": [{"member": "hydroxylated bixbyite In₂O₃(111), with 3.4 bridging OH per nm²", "r²SCAN+rVV10": 0.95, "HSE06-D3(BJ)": 0.96, "rev-vdW-DF2": 0.8, "RPBE": 0.84}, {"member": "hydroxylated monoclinic HfO₂(-111), with 2.3 terminal OH and 2.3 bridging OH per nm²", "note": "Its own record lists a doubt.", "r²SCAN+rVV10": 0.78, "HSE06-D3(BJ)": 0.81, "rev-vdW-DF2": 0.69, "RPBE": 0.92, "ωB97M-V": 0.93}, {"member": "hydroxylated rutile SnO₂(110), with 4.7 terminal OH and 4.7 bridging OH per nm²", "note": "Its own record lists a doubt.", "r²SCAN+rVV10": 0.43, "HSE06-D3(BJ)": 0.47, "rev-vdW-DF2": 0.5, "RPBE": 1.14}, {"member": "hydroxylated wurtzite ZnO(0001), with 5.6 bridging OH per nm²", "note": "Its own record lists a doubt. Its barrier is out of a deeper well, in which a ligand has passed to the surface. ", "r²SCAN+rVV10": 0.99, "HSE06-D3(BJ)": 1.07, "rev-vdW-DF2": 0.96, "RPBE": 1.05}, {"member": "hydroxylated α-Al₂O₃(0001), with 15.3 bridging OH per nm²", "r²SCAN+rVV10": 1.07, "HSE06-D3(BJ)": 1.12, "rev-vdW-DF2": 1.04, "RPBE": 1.7, "ωB97M-V": 1.22}, {"member": "hydroxylated β-Ga₂O₃(010), with 5.8 terminal OH and 5.8 bridging OH per nm²", "note": "Its own record lists a doubt.", "r²SCAN+rVV10": 0.75, "HSE06-D3(BJ)": 0.78, "rev-vdW-DF2": 0.72, "RPBE": 1.16, "ωB97M-V": 0.88}, {"member": "α-cristobalite SiO₂(101) with 4.9 single silanols per nm²", "r²SCAN+rVV10": 0.73, "CCSD(T) on a cluster": 0.91, "HSE06-D3(BJ)": 0.77, "rev-vdW-DF2": 0.67, "RPBE": 0.94, "ωB97M-V": 0.89}, {"member": "β-Si₃N₄(0001) with 6.0 NH₂ and 6.0 NH per nm²", "r²SCAN+rVV10": 1.37, "CCSD(T) on a cluster": 1.58, "HSE06-D3(BJ)": 1.38, "rev-vdW-DF2": 1.29, "RPBE": 1.6, "ωB97M-V": 1.57}], "agreement": {"margin": 0.03, "all methods but RPBE and CCSD(T) on a cluster": {"on_each_member's_sign": {"agree": 8, "disagree": 0}, "on_each_pair's_order": {"agree": 25, "disagree": 0, "too_close_to_tell": 3}}, "all methods": {"on_each_member's_sign": {"agree": 8, "disagree": 0}, "on_each_pair's_order": {"agree": 15, "disagree": 10, "too_close_to_tell": 3}}, "HSE06-D3(BJ) against r²SCAN+rVV10": {"on_each_member's_sign": {"agree": 8, "disagree": 0}, "on_each_pair's_order": {"agree": 26, "disagree": 0, "too_close_to_tell": 2}, "mean_difference": 0.0362, "mean_absolute_difference_as_percent_of_the_mean_size": 4.1, "mean_absolute_difference_in_changes_between_members_as_percent_of_their_mean_size": 8.0}, "rev-vdW-DF2 against r²SCAN+rVV10": {"on_each_member's_sign": {"agree": 8, "disagree": 0}, "on_each_pair's_order": {"agree": 25, "disagree": 0, "too_close_to_tell": 3}, "mean_difference": -0.05, "mean_absolute_difference_as_percent_of_the_mean_size": 7.6, "mean_absolute_difference_in_changes_between_members_as_percent_of_their_mean_size": 22.0}, "ωB97M-V against r²SCAN+rVV10": {"on_each_member's_sign": {"agree": 5, "disagree": 0}, "on_each_pair's_order": {"agree": 8, "disagree": 0, "too_close_to_tell": 2}, "mean_difference": 0.158, "mean_absolute_difference_as_percent_of_the_mean_size": 16.8, "mean_absolute_difference_in_changes_between_members_as_percent_of_their_mean_size": 9.4}, "RPBE against r²SCAN+rVV10": {"on_each_member's_sign": {"agree": 8, "disagree": 0}, "on_each_pair's_order": {"agree": 15, "disagree": 9, "too_close_to_tell": 4}, "mean_difference": 0.285, "mean_absolute_difference_as_percent_of_the_mean_size": 35.4, "mean_absolute_difference_in_changes_between_members_as_percent_of_their_mean_size": 102.7}, "CCSD(T) on a cluster against r²SCAN+rVV10": {"on_each_member's_sign": {"agree": 2, "disagree": 0}, "on_each_pair's_order": {"agree": 1, "disagree": 0}, "mean_difference": 0.195, "mean_absolute_difference_as_percent_of_the_mean_size": 18.6, "mean_absolute_difference_in_changes_between_members_as_percent_of_their_mean_size": 4.7}}}, {"quantity": "the saddle's energy from the gas, in eV", "methods_and_checks": [{"for": ["hydroxylated bixbyite In₂O₃(111), with 3.4 bridging OH per nm²", "hydroxylated monoclinic HfO₂(-111), with 2.3 terminal OH and 2.3 bridging OH per nm²", "hydroxylated rutile SnO₂(110), with 4.7 terminal OH and 4.7 bridging OH per nm²", "hydroxylated wurtzite ZnO(0001), with 5.6 bridging OH per nm²", "hydroxylated α-Al₂O₃(0001), with 15.3 bridging OH per nm²", "hydroxylated β-Ga₂O₃(010), with 5.8 terminal OH and 5.8 bridging OH per nm²"], "about": "Plane-wave PAW DFT on slabs in the DFT code, with no zero-point terms. A learned potential proposed the structures, r²SCAN+rVV10 converged them, and any other method is a single point on those. This sort of step missed our check against measurements. Against 4 measured apparent activation energies, of silanes with silica's OH and of water with Al–CH₃, with zero-point terms added, r²SCAN+rVV10 was off by 0.27 eV on average (31% of their mean size), and too low in 2. On the same structures the error was 0.26 eV (30%) in HSE06-D3(BJ), 0.28 eV (33%) in rev-vdW-DF2, 0.48 eV (56%) in RPBE. Of 5 differences over 0.3 eV between those cases, r²SCAN+rVV10 had the right sign in 3, and was off by 0.45 eV (55%) on average. One reference was measured in supercritical CO₂, and one is our slope through two measured rates. No barrier of a metal precursor, or on a nitride, was checked. As a rough test of energies, one molecule's ligand exchanges in r²SCAN+rVV10 released this share of a whole cycle's measured heat, which includes the film's condensation: 72% for Al₂O₃. RPBE has no dispersion term, so can put a state that dispersion binds, as it does a large adsorbed molecule, far too high. The methods' agreement is therefore also counted without it."}, {"for": ["α-cristobalite SiO₂(101) with 4.9 single silanols per nm²", "β-Si₃N₄(0001) with 6.0 NH₂ and 6.0 NH per nm²"], "about": "Plane-wave PAW DFT on slabs in the DFT code, with no zero-point terms. A learned potential proposed the structures, r²SCAN+rVV10 converged them, and any other method is a single point on those. This sort of step missed our check against measurements. Against 4 measured apparent activation energies, of silanes with silica's OH and of water with Al–CH₃, with zero-point terms added, r²SCAN+rVV10 was off by 0.27 eV on average (31% of their mean size), and too low in 2. On the same structures the error was 0.26 eV (30%) in HSE06-D3(BJ), 0.28 eV (33%) in rev-vdW-DF2, 0.48 eV (56%) in RPBE. Of 5 differences over 0.3 eV between those cases, r²SCAN+rVV10 had the right sign in 3, and was off by 0.45 eV (55%) on average. One reference was measured in supercritical CO₂, and one is our slope through two measured rates. No barrier of a metal precursor, or on a nitride, was checked. As a rough test of energies, one molecule's ligand exchanges in r²SCAN+rVV10 released this share of a whole cycle's measured heat, which includes the film's condensation: 72% for Al₂O₃. RPBE has no dispersion term, so can put a state that dispersion binds, as it does a large adsorbed molecule, far too high. The methods' agreement is therefore also counted without it. A value “on a cluster” is a hybrid's on the slab, corrected to the named method on a cluster that is cut from it, and so isn't independent of that hybrid's."}], "members": [{"member": "hydroxylated bixbyite In₂O₃(111), with 3.4 bridging OH per nm²", "r²SCAN+rVV10": -0.69, "HSE06-D3(BJ)": -0.73, "rev-vdW-DF2": -0.46, "RPBE": 0.84}, {"member": "hydroxylated monoclinic HfO₂(-111), with 2.3 terminal OH and 2.3 bridging OH per nm²", "note": "Its own record lists a doubt.", "r²SCAN+rVV10": -0.84, "HSE06-D3(BJ)": -0.89, "rev-vdW-DF2": -0.55, "RPBE": 0.92, "ωB97M-V": -0.7}, {"member": "hydroxylated rutile SnO₂(110), with 4.7 terminal OH and 4.7 bridging OH per nm²", "note": "Its own record lists a doubt.", "r²SCAN+rVV10": -0.61, "HSE06-D3(BJ)": -0.61, "rev-vdW-DF2": -0.34, "RPBE": 1.14}, {"member": "hydroxylated wurtzite ZnO(0001), with 5.6 bridging OH per nm²", "note": "Its own record lists a doubt. Its barrier is out of a deeper well, in which a ligand has passed to the surface. ", "r²SCAN+rVV10": -1.02, "HSE06-D3(BJ)": -1.05, "rev-vdW-DF2": -0.75, "RPBE": 0.54}, {"member": "hydroxylated α-Al₂O₃(0001), with 15.3 bridging OH per nm²", "r²SCAN+rVV10": -0.21, "HSE06-D3(BJ)": -0.23, "rev-vdW-DF2": 0.0, "RPBE": 1.7, "ωB97M-V": -0.1}, {"member": "hydroxylated β-Ga₂O₃(010), with 5.8 terminal OH and 5.8 bridging OH per nm²", "note": "Its own record lists a doubt.", "r²SCAN+rVV10": -0.58, "HSE06-D3(BJ)": -0.48, "rev-vdW-DF2": -0.33, "RPBE": 1.16, "ωB97M-V": -0.45}, {"member": "α-cristobalite SiO₂(101) with 4.9 single silanols per nm²", "r²SCAN+rVV10": -0.27, "CCSD(T) on a cluster": -0.1, "HSE06-D3(BJ)": -0.24, "rev-vdW-DF2": -0.16, "RPBE": 0.94, "ωB97M-V": -0.12}, {"member": "β-Si₃N₄(0001) with 6.0 NH₂ and 6.0 NH per nm²", "r²SCAN+rVV10": 0.16, "CCSD(T) on a cluster": 0.31, "HSE06-D3(BJ)": 0.12, "rev-vdW-DF2": 0.3, "RPBE": 1.6, "ωB97M-V": 0.34}], "agreement": {"margin": 0.03, "all methods but RPBE and CCSD(T) on a cluster": {"on_each_member's_sign": {"agree": 7, "disagree": 0, "too_close_to_tell": 1}, "on_each_pair's_order": {"agree": 26, "disagree": 0, "too_close_to_tell": 2}}, "all methods": {"on_each_member's_sign": {"agree": 1, "disagree": 7}, "on_each_pair's_order": {"agree": 21, "disagree": 4, "too_close_to_tell": 3}}, "HSE06-D3(BJ) against r²SCAN+rVV10": {"on_each_member's_sign": {"agree": 8, "disagree": 0}, "on_each_pair's_order": {"agree": 26, "disagree": 0, "too_close_to_tell": 2}, "mean_difference": -0.00625, "mean_absolute_difference_as_percent_of_the_mean_size": 7.1, "mean_absolute_difference_in_changes_between_members_as_percent_of_their_mean_size": 12.0}, "rev-vdW-DF2 against r²SCAN+rVV10": {"on_each_member's_sign": {"agree": 7, "disagree": 0, "too_close_to_tell": 1}, "on_each_pair's_order": {"agree": 27, "disagree": 0, "too_close_to_tell": 1}, "mean_difference": 0.221, "mean_absolute_difference_as_percent_of_the_mean_size": 40.4, "mean_absolute_difference_in_changes_between_members_as_percent_of_their_mean_size": 16.6}, "ωB97M-V against r²SCAN+rVV10": {"on_each_member's_sign": {"agree": 5, "disagree": 0}, "on_each_pair's_order": {"agree": 9, "disagree": 0, "too_close_to_tell": 1}, "mean_difference": 0.142, "mean_absolute_difference_as_percent_of_the_mean_size": 34.5, "mean_absolute_difference_in_changes_between_members_as_percent_of_their_mean_size": 6.8}, "RPBE against r²SCAN+rVV10": {"on_each_member's_sign": {"agree": 1, "disagree": 7}, "on_each_pair's_order": {"agree": 22, "disagree": 4, "too_close_to_tell": 2}, "mean_difference": 1.61, "mean_absolute_difference_as_percent_of_the_mean_size": 294.5, "mean_absolute_difference_in_changes_between_members_as_percent_of_their_mean_size": 57.8}, "CCSD(T) on a cluster against r²SCAN+rVV10": {"on_each_member's_sign": {"agree": 2, "disagree": 0}, "on_each_pair's_order": {"agree": 1, "disagree": 0}, "mean_difference": 0.16, "mean_absolute_difference_as_percent_of_the_mean_size": 74.4, "mean_absolute_difference_in_changes_between_members_as_percent_of_their_mean_size": 4.7}}}, {"quantity": "the adsorption energy, in eV", "methods_and_checks": [{"for": ["hydroxylated bixbyite In₂O₃(111), with 3.4 bridging OH per nm²", "hydroxylated monoclinic HfO₂(-111), with 2.3 terminal OH and 2.3 bridging OH per nm²", "hydroxylated rutile SnO₂(110), with 4.7 terminal OH and 4.7 bridging OH per nm²", "hydroxylated wurtzite ZnO(0001), with 5.6 bridging OH per nm²", "hydroxylated α-Al₂O₃(0001), with 15.3 bridging OH per nm²", "hydroxylated β-Ga₂O₃(010), with 5.8 terminal OH and 5.8 bridging OH per nm²"], "about": "Plane-wave PAW DFT on slabs in the DFT code, with no zero-point terms. A learned potential proposed the structures, r²SCAN+rVV10 converged them, and any other method is a single point on those. This sort of step missed our check against measurements. Against 4 measured apparent activation energies, of silanes with silica's OH and of water with Al–CH₃, with zero-point terms added, r²SCAN+rVV10 was off by 0.27 eV on average (31% of their mean size), and too low in 2. On the same structures the error was 0.26 eV (30%) in HSE06-D3(BJ), 0.28 eV (33%) in rev-vdW-DF2, 0.48 eV (56%) in RPBE. Of 5 differences over 0.3 eV between those cases, r²SCAN+rVV10 had the right sign in 3, and was off by 0.45 eV (55%) on average. One reference was measured in supercritical CO₂, and one is our slope through two measured rates. No barrier of a metal precursor, or on a nitride, was checked. As a rough test of energies, one molecule's ligand exchanges in r²SCAN+rVV10 released this share of a whole cycle's measured heat, which includes the film's condensation: 72% for Al₂O₃. RPBE has no dispersion term, so can put a state that dispersion binds, as it does a large adsorbed molecule, far too high. The methods' agreement is therefore also counted without it."}, {"for": ["α-cristobalite SiO₂(101) with 4.9 single silanols per nm²", "β-Si₃N₄(0001) with 6.0 NH₂ and 6.0 NH per nm²"], "about": "Plane-wave PAW DFT on slabs in the DFT code, with no zero-point terms. A learned potential proposed the structures, r²SCAN+rVV10 converged them, and any other method is a single point on those. This sort of step missed our check against measurements. Against 4 measured apparent activation energies, of silanes with silica's OH and of water with Al–CH₃, with zero-point terms added, r²SCAN+rVV10 was off by 0.27 eV on average (31% of their mean size), and too low in 2. On the same structures the error was 0.26 eV (30%) in HSE06-D3(BJ), 0.28 eV (33%) in rev-vdW-DF2, 0.48 eV (56%) in RPBE. Of 5 differences over 0.3 eV between those cases, r²SCAN+rVV10 had the right sign in 3, and was off by 0.45 eV (55%) on average. One reference was measured in supercritical CO₂, and one is our slope through two measured rates. No barrier of a metal precursor, or on a nitride, was checked. As a rough test of energies, one molecule's ligand exchanges in r²SCAN+rVV10 released this share of a whole cycle's measured heat, which includes the film's condensation: 72% for Al₂O₃. RPBE has no dispersion term, so can put a state that dispersion binds, as it does a large adsorbed molecule, far too high. The methods' agreement is therefore also counted without it. A value “on a cluster” is a hybrid's on the slab, corrected to the named method on a cluster that is cut from it, and so isn't independent of that hybrid's."}], "members": [{"member": "hydroxylated bixbyite In₂O₃(111), with 3.4 bridging OH per nm²", "r²SCAN+rVV10": -1.63, "HSE06-D3(BJ)": -1.69, "rev-vdW-DF2": -1.26, "RPBE": 0.17}, {"member": "hydroxylated monoclinic HfO₂(-111), with 2.3 terminal OH and 2.3 bridging OH per nm²", "note": "Its own record lists a doubt.", "r²SCAN+rVV10": -1.61, "HSE06-D3(BJ)": -1.71, "rev-vdW-DF2": -1.24, "RPBE": 0.31, "ωB97M-V": -1.63}, {"member": "hydroxylated rutile SnO₂(110), with 4.7 terminal OH and 4.7 bridging OH per nm²", "note": "Its own record lists a doubt.", "r²SCAN+rVV10": -1.04, "HSE06-D3(BJ)": -1.08, "rev-vdW-DF2": -0.84, "RPBE": 0.4}, {"member": "hydroxylated wurtzite ZnO(0001), with 5.6 bridging OH per nm²", "note": "Its own record lists a doubt. Its barrier is out of a deeper well, in which a ligand has passed to the surface. ", "r²SCAN+rVV10": -1.79, "HSE06-D3(BJ)": -1.85, "rev-vdW-DF2": -1.41, "RPBE": 0.04}, {"member": "hydroxylated α-Al₂O₃(0001), with 15.3 bridging OH per nm²", "r²SCAN+rVV10": -1.27, "HSE06-D3(BJ)": -1.35, "rev-vdW-DF2": -1.03, "RPBE": 0.49, "ωB97M-V": -1.32}, {"member": "hydroxylated β-Ga₂O₃(010), with 5.8 terminal OH and 5.8 bridging OH per nm²", "note": "Its own record lists a doubt.", "r²SCAN+rVV10": -1.34, "HSE06-D3(BJ)": -1.26, "rev-vdW-DF2": -1.05, "RPBE": 0.51, "ωB97M-V": -1.32}, {"member": "α-cristobalite SiO₂(101) with 4.9 single silanols per nm²", "r²SCAN+rVV10": -1.0, "CCSD(T) on a cluster": -1.0, "HSE06-D3(BJ)": -1.01, "rev-vdW-DF2": -0.83, "RPBE": 0.28, "ωB97M-V": -1.01}, {"member": "β-Si₃N₄(0001) with 6.0 NH₂ and 6.0 NH per nm²", "r²SCAN+rVV10": -1.21, "CCSD(T) on a cluster": -1.27, "HSE06-D3(BJ)": -1.26, "rev-vdW-DF2": -0.99, "RPBE": 0.24, "ωB97M-V": -1.23}], "agreement": {"margin": 0.03, "all methods but RPBE and CCSD(T) on a cluster": {"on_each_member's_sign": {"agree": 8, "disagree": 0}, "on_each_pair's_order": {"agree": 24, "disagree": 1, "too_close_to_tell": 3}}, "all methods": {"on_each_member's_sign": {"agree": 0, "disagree": 8}, "on_each_pair's_order": {"agree": 17, "disagree": 9, "too_close_to_tell": 2}}, "HSE06-D3(BJ) against r²SCAN+rVV10": {"on_each_member's_sign": {"agree": 8, "disagree": 0}, "on_each_pair's_order": {"agree": 25, "disagree": 1, "too_close_to_tell": 2}, "mean_difference": -0.04, "mean_absolute_difference_as_percent_of_the_mean_size": 4.4, "mean_absolute_difference_in_changes_between_members_as_percent_of_their_mean_size": 17.2}, "rev-vdW-DF2 against r²SCAN+rVV10": {"on_each_member's_sign": {"agree": 8, "disagree": 0}, "on_each_pair's_order": {"agree": 25, "disagree": 0, "too_close_to_tell": 3}, "mean_difference": 0.28, "mean_absolute_difference_as_percent_of_the_mean_size": 20.6, "mean_absolute_difference_in_changes_between_members_as_percent_of_their_mean_size": 28.9}, "ωB97M-V against r²SCAN+rVV10": {"on_each_member's_sign": {"agree": 5, "disagree": 0}, "on_each_pair's_order": {"agree": 9, "disagree": 0, "too_close_to_tell": 1}, "mean_difference": -0.016, "mean_absolute_difference_as_percent_of_the_mean_size": 1.9, "mean_absolute_difference_in_changes_between_members_as_percent_of_their_mean_size": 11.1}, "RPBE against r²SCAN+rVV10": {"on_each_member's_sign": {"agree": 0, "disagree": 8}, "on_each_pair's_order": {"agree": 17, "disagree": 8, "too_close_to_tell": 3}, "mean_difference": 1.67, "mean_absolute_difference_as_percent_of_the_mean_size": 122.4, "mean_absolute_difference_in_changes_between_members_as_percent_of_their_mean_size": 79.1}, "CCSD(T) on a cluster against r²SCAN+rVV10": {"on_each_member's_sign": {"agree": 2, "disagree": 0}, "on_each_pair's_order": {"agree": 1, "disagree": 0}, "mean_difference": -0.03, "mean_absolute_difference_as_percent_of_the_mean_size": 2.7, "mean_absolute_difference_in_changes_between_members_as_percent_of_their_mean_size": 28.6}}}, {"quantity": "the reaction energy, in eV", "methods_and_checks": [{"for": ["hydroxylated bixbyite In₂O₃(111), with 3.4 bridging OH per nm²", "hydroxylated monoclinic HfO₂(-111), with 2.3 terminal OH and 2.3 bridging OH per nm²", "hydroxylated rutile SnO₂(110), with 4.7 terminal OH and 4.7 bridging OH per nm²", "hydroxylated wurtzite ZnO(0001), with 5.6 bridging OH per nm²", "hydroxylated α-Al₂O₃(0001), with 15.3 bridging OH per nm²", "hydroxylated β-Ga₂O₃(010), with 5.8 terminal OH and 5.8 bridging OH per nm²"], "about": "Plane-wave PAW DFT on slabs in the DFT code, with no zero-point terms. A learned potential proposed the structures, r²SCAN+rVV10 converged them, and any other method is a single point on those. This sort of step missed our check against measurements. Against 4 measured apparent activation energies, of silanes with silica's OH and of water with Al–CH₃, with zero-point terms added, r²SCAN+rVV10 was off by 0.27 eV on average (31% of their mean size), and too low in 2. On the same structures the error was 0.26 eV (30%) in HSE06-D3(BJ), 0.28 eV (33%) in rev-vdW-DF2, 0.48 eV (56%) in RPBE. Of 5 differences over 0.3 eV between those cases, r²SCAN+rVV10 had the right sign in 3, and was off by 0.45 eV (55%) on average. One reference was measured in supercritical CO₂, and one is our slope through two measured rates. No barrier of a metal precursor, or on a nitride, was checked. As a rough test of energies, one molecule's ligand exchanges in r²SCAN+rVV10 released this share of a whole cycle's measured heat, which includes the film's condensation: 72% for Al₂O₃. RPBE has no dispersion term, so can put a state that dispersion binds, as it does a large adsorbed molecule, far too high. The methods' agreement is therefore also counted without it."}, {"for": ["α-cristobalite SiO₂(101) with 4.9 single silanols per nm²", "β-Si₃N₄(0001) with 6.0 NH₂ and 6.0 NH per nm²"], "about": "Plane-wave PAW DFT on slabs in the DFT code, with no zero-point terms. A learned potential proposed the structures, r²SCAN+rVV10 converged them, and any other method is a single point on those. This sort of step missed our check against measurements. Against 4 measured apparent activation energies, of silanes with silica's OH and of water with Al–CH₃, with zero-point terms added, r²SCAN+rVV10 was off by 0.27 eV on average (31% of their mean size), and too low in 2. On the same structures the error was 0.26 eV (30%) in HSE06-D3(BJ), 0.28 eV (33%) in rev-vdW-DF2, 0.48 eV (56%) in RPBE. Of 5 differences over 0.3 eV between those cases, r²SCAN+rVV10 had the right sign in 3, and was off by 0.45 eV (55%) on average. One reference was measured in supercritical CO₂, and one is our slope through two measured rates. No barrier of a metal precursor, or on a nitride, was checked. As a rough test of energies, one molecule's ligand exchanges in r²SCAN+rVV10 released this share of a whole cycle's measured heat, which includes the film's condensation: 72% for Al₂O₃. RPBE has no dispersion term, so can put a state that dispersion binds, as it does a large adsorbed molecule, far too high. The methods' agreement is therefore also counted without it. A value “on a cluster” is a hybrid's on the slab, corrected to the named method on a cluster that is cut from it, and so isn't independent of that hybrid's."}], "members": [{"member": "hydroxylated bixbyite In₂O₃(111), with 3.4 bridging OH per nm²", "r²SCAN+rVV10": -2.28, "HSE06-D3(BJ)": -2.36, "rev-vdW-DF2": -2.01, "RPBE": -1.19}, {"member": "hydroxylated monoclinic HfO₂(-111), with 2.3 terminal OH and 2.3 bridging OH per nm²", "note": "Its own record lists a doubt. In RPBE another of its products lies lower.", "r²SCAN+rVV10": -2.52, "HSE06-D3(BJ)": -2.55, "rev-vdW-DF2": -2.19, "RPBE": -1.24, "ωB97M-V": -2.51}, {"member": "hydroxylated rutile SnO₂(110), with 4.7 terminal OH and 4.7 bridging OH per nm²", "note": "Its own record lists a doubt.", "r²SCAN+rVV10": -2.23, "HSE06-D3(BJ)": -2.21, "rev-vdW-DF2": -1.94, "RPBE": -1.11}, {"member": "hydroxylated wurtzite ZnO(0001), with 5.6 bridging OH per nm²", "note": "Its own record lists a doubt. In RPBE another of its products lies lower. Its barrier is out of a deeper well, in which a ligand has passed to the surface. ", "r²SCAN+rVV10": -2.44, "HSE06-D3(BJ)": -2.45, "rev-vdW-DF2": -2.16, "RPBE": -1.28}, {"member": "hydroxylated α-Al₂O₃(0001), with 15.3 bridging OH per nm²", "r²SCAN+rVV10": -1.72, "HSE06-D3(BJ)": -1.79, "rev-vdW-DF2": -1.52, "RPBE": -0.62, "ωB97M-V": -1.73}, {"member": "hydroxylated β-Ga₂O₃(010), with 5.8 terminal OH and 5.8 bridging OH per nm²", "note": "Its own record lists a doubt.", "r²SCAN+rVV10": -2.27, "HSE06-D3(BJ)": -2.2, "rev-vdW-DF2": -1.94, "RPBE": -0.78, "ωB97M-V": -2.25}, {"member": "α-cristobalite SiO₂(101) with 4.9 single silanols per nm²", "r²SCAN+rVV10": -1.94, "HSE06-D3(BJ)": -1.86, "rev-vdW-DF2": -1.78, "RPBE": -0.97, "ωB97M-V": -1.93}, {"member": "β-Si₃N₄(0001) with 6.0 NH₂ and 6.0 NH per nm²", "note": "In RPBE another of its products lies lower.", "r²SCAN+rVV10": -1.2, "HSE06-D3(BJ)": -1.25, "rev-vdW-DF2": -0.95, "RPBE": 0.28, "ωB97M-V": -1.21}], "agreement": {"margin": 0.03, "all methods but RPBE": {"on_each_member's_sign": {"agree": 8, "disagree": 0}, "on_each_pair's_order": {"agree": 25, "disagree": 0, "too_close_to_tell": 3}}, "all methods": {"on_each_member's_sign": {"agree": 7, "disagree": 1}, "on_each_pair's_order": {"agree": 24, "disagree": 3, "too_close_to_tell": 1}}, "HSE06-D3(BJ) against r²SCAN+rVV10": {"on_each_member's_sign": {"agree": 8, "disagree": 0}, "on_each_pair's_order": {"agree": 26, "disagree": 0, "too_close_to_tell": 2}, "mean_difference": -0.00875, "mean_absolute_difference_as_percent_of_the_mean_size": 2.5, "mean_absolute_difference_in_changes_between_members_as_percent_of_their_mean_size": 14.7}, "rev-vdW-DF2 against r²SCAN+rVV10": {"on_each_member's_sign": {"agree": 8, "disagree": 0}, "on_each_pair's_order": {"agree": 25, "disagree": 0, "too_close_to_tell": 3}, "mean_difference": 0.264, "mean_absolute_difference_as_percent_of_the_mean_size": 12.7, "mean_absolute_difference_in_changes_between_members_as_percent_of_their_mean_size": 14.2}, "ωB97M-V against r²SCAN+rVV10": {"on_each_member's_sign": {"agree": 5, "disagree": 0}, "on_each_pair's_order": {"agree": 10, "disagree": 0}, "mean_difference": 0.004, "mean_absolute_difference_as_percent_of_the_mean_size": 0.6, "mean_absolute_difference_in_changes_between_members_as_percent_of_their_mean_size": 2.5}, "RPBE against r²SCAN+rVV10": {"on_each_member's_sign": {"agree": 7, "disagree": 1}, "on_each_pair's_order": {"agree": 24, "disagree": 3, "too_close_to_tell": 1}, "mean_difference": 1.21, "mean_absolute_difference_as_percent_of_the_mean_size": 58.4, "mean_absolute_difference_in_changes_between_members_as_percent_of_their_mean_size": 44.4}}}]}